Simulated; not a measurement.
{"formula": "FrK(ClO4)2", "space_group": "R-3m", "property": "spin–orbit splittings at the band edges", "method": {"name": "r²SCAN with spin–orbit coupling", "program": "dft", "known_error": "In our tests on 11 semiconductors with no atom heavier than tellurium, r²SCAN's split-off energies were typically 5% under the measured ones (in Carrier and Wei, arXiv:cond-mat/0403409), while its gaps are usually too narrow, and its spin splittings have had only one test against measurement (Sakano et al., arXiv:1205.3005)."}, "notes": ["The bands, and so the gap, were made self-consistent with spin–orbit coupling, with no atom moved.", "The crystal has an inversion, which with time reversal keeps every level twofold, so no band's spins are split.", "Coordinates of k are in the reciprocal axes of the conventional cell.", "The remaining notes are on the crystal's structure and ground state.", "Nearly all the compounds of Fr from which the hull is built are copies of like elements' compounds, so a missing competing phase is likelier than usual.", "The gap in r²SCAN is typically 20 to 30% too narrow, by our tests."], "values": {"r²SCAN_gap_without_the_coupling_eV": 6.5, "r²SCAN_gap_with_the_coupling_eV": 6.51, "valence_top_at": "near k = (0.15, 0, 0.08)", "conduction_bottom_at": "Γ", "valence_spin_splitting_meV": 0, "valence_spin_splitting_coefficient_α_eV_Å": 0, "conduction_spin_splitting_meV": 0, "conduction_spin_splitting_coefficient_α_eV_Å": 0}, "structure": {"cell": {"a": 5.797, "c": 21.931}, "sites": [["Fr", "3a", 0, 0, 0], ["K", "3b", 0, 0, 0.5], ["Cl", "6c", 0, 0, 0.2322], ["O", "6c", 0, 0, 0.1662], ["O", "18h", 0.136, 0.864, 0.2547]], "relaxed_in": "r²SCAN", "starting_structure": "a guess, made by putting other elements into another crystal's structure, with its cell estimated from like compounds, by learned potentials and a fit to DFT's volumes"}, "ground_state": {"method": "r²SCAN", "program": "dft", "energy_above_hull_meV_per_atom": 22, "magnetic_order": "none"}, "notes_on_the_results": {"notes": ["Without the coupling, neither edge is a threefold level that lies clear of the other bands, so no split-off energy is given."]}, "run_times": {"this_property": ["r²SCAN+SOC single point with band energies (12 atoms, 50 k-points, with a search for the band edges over many further k-points): 41 s on 16 vCPUs (AMD EPYC)."]}}